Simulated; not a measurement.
{"step": "SiH2I2* → SiH2I* + I*", "covered_by": "Ni*, 18 in the cell, or 15.6 a nm²", "face": "NiSi₂(111)", "about": "Part of a network of reactions for the thermal atomic layer deposition of NiSi2 on itself. The slab was cut from the crystal at rev-vdW-DF2's lattice (a = 5.437 Å), and is 10.9 Å thick, with its lowest 50% of atoms held and Si outermost. In rev-vdW-DF2 it had the lowest surface energy of 18 endings of 9 low-index faces that aren't polar, each in its smallest cell, at chemical potentials midway between those of the film's equilibria with its two neighbouring solids. In rev-vdW-DF2's tests of this slab with Cl, CO and an adatom, a finer k-mesh than the energies' moved an energy of adsorption by up to 0.02 eV (2.5%), a wider cell (where the site was the same) by 0.009 eV (1.1%), and more held layers by 0.01 eV (1.2%), where the percentages are of those energies' mean size.", "method": "Plane-wave PAW DFT in our DFT code. rev-vdW-DF2 made the structures and vibrations, from starts that learned potentials proposed, and r²SCAN+rVV10, optB88-vdW and RPBE are single points on those structures. optB88-vdW is close kin to rev-vdW-DF2, so their agreement shows little. RPBE has no dispersion, so it binds large fragments too weakly, to the slab and to each other. A star marks what is adsorbed. Energies are electronic, with no zero-point energy unless they say so. PET-MAD ran with D3 dispersion. The slab is Ni36Si72, with its lowest 54 atoms held, in a cell of 1.15 nm² by 27.5 Å, with a dipole correction. Its k-mesh is 2×2 shifted for structures and 3×3 shifted for energies, which are extrapolated from a Gaussian smearing of 0.2 eV. Each energy had a search for lower electronic states. rev-vdW-DF2's also tested for a magnet, and the other methods have spin only where it found one. But r²SCAN+rVV10, which favours magnets, was tried with spin on this layer in any case. In a bond or a structure the slab's atoms are marked (s) and the layer's (l), and z is from the slab's highest atom under the layer alone. Atoms count as bonded within 1.22 times the sum of their covalent radii plus 0.1 Å, and hollows of different stacking aren't told apart. Wavenumbers are with the slab held still, so by the reduced mass the stretch of a bond to one of its atoms is too low, by up to about half where that atom is much the lighter. The layer is held still too, so the stretch of a heavy atom's bond to one of its light atoms can be several times too low. The layer serves as the surface. Its atoms stay near their places in the lowest arrangement found in which all touch the slab, and none of the slab's moves by over about 1.8 Å. Each energy is taken against that layer alone. Whatever the equation names is added to the whole layer. Whether such a layer would form, or last at a process's temperature, isn't tested here. Each reactant and product is at its lowest found, in a cell of its own with the whole layer.", "the_layer_alone_in_rev-vdW-DF2": {"copies_by_their_bonds": {"Ni to 3 Ni and 4 Si": 9, "Ni to 1 Ni and 3 Si": 9}, "contacts_of_bonding_length_between_copies": {"Ni–Ni": 27}, "it_rebuilds_the_face": "It moves atoms of the slab by up to about 1.4 Å."}, "search": "The learned potential PET-MAD began 18 scans and 40 guesses with the bonds half made, and refined the lowest. DFT tried 2 of its lowest paths, and a lower one may exist. Moves between sites are taken to be faster than the step.", "known_errors": ["Against 15 barriers of small molecules on Ru, Rh, Ir and NiAl, derived from measurements (three are those of functionals that match molecular beams, one of them RPBE), the mean absolute error was 0.41 eV (46% of the mean size) in rev-vdW-DF2, 0.50 (55%) in r²SCAN+rVV10, 0.35 (39%) in optB88-vdW and 0.16 (18%) in RPBE. On average rev-vdW-DF2 put the 7 from the gas 0.56 eV (77%) too low, the 5 splittings on the surface 0.29 eV (31%) too low and the 3 recombinations 0.28 eV (22%) too high. In rev-vdW-DF2, 29 differences between them of over 0.2 eV (0.87 on average) were 58% off, and 86% had the right sign. So rev-vdW-DF2 missed our pass mark (0.2 eV and 25%, with differences under 50% off and 85% right in sign). RPBE met it. Trends between faces are barely tested. No measured case had a halogen, a precursor or a large ligand, or was on Mo or a silicide.", "That check is of clean faces. Among spectators only two values were checked, water's binding among O on Ru and CO's barrier to burning among O on Rh (with 0.44 of a layer, against the measured 0.5), and the mean absolute error was 0.18 eV (20% of the mean size) in rev-vdW-DF2, 0.33 (37%) in r²SCAN+rVV10, 0.18 (21%) in optB88-vdW and 0.27 (30%) in RPBE. These are too few for a pass.", "A lower arrangement may exist. A fragment that is no step's reactant has seldom had such a start.", "Of 161 random states and tops on covered faces, a search twice as long from another seed found one lower by over 0.1 eV for 29 (18%), by 1.12 eV at most, and only a higher one for 25. It found one for 1 of the 2 that had none.", "In 14 random cases with no spin in the narrower cells, VASP's r²SCAN+rVV10 gave the saddles' heights over their two ends within 0.008 eV of this program's on average (1.0% of their mean size), and 0.04 eV at worst."], "outcome": "The top is a saddle that was converged on DFT's forces, with a negative curvature along its mode. DFT relaxations from its two sides gave the structures before and after it. Those could stop at 0.05 eV/Å, so either may be a shelf and no true minimum.", "top_above_the_reactants_eV": {"covered": {"rev-vdW-DF2": 0.05, "r²SCAN+rVV10": 0.02, "optB88-vdW": 0.07, "RPBE": 0.05, "range": "0.05 eV, of values near zero (0.05 eV without RPBE)"}, "clean": {"rev-vdW-DF2": 0.24, "r²SCAN+rVV10": 0.31, "optB88-vdW": 0.26, "RPBE": 0.41}}, "top_above_the_free_molecule_eV": {"covered": {"rev-vdW-DF2": -2.59, "r²SCAN+rVV10": -3.06, "optB88-vdW": -2.34, "RPBE": -1.23, "range": "1.83 eV, 79% of their mean size (0.72 eV without RPBE)", "signs": "agree"}, "clean": {"rev-vdW-DF2": -0.3, "r²SCAN+rVV10": -0.24, "optB88-vdW": -0.39, "RPBE": 0.67}}, "top_above_the_products_eV": {"covered": {"rev-vdW-DF2": 0.78, "r²SCAN+rVV10": 0.83, "optB88-vdW": 0.73, "RPBE": 0.84, "range": "0.11 eV, 14% of their mean size (0.10 eV without RPBE)"}, "clean": {"rev-vdW-DF2": 1.31, "r²SCAN+rVV10": 1.54, "optB88-vdW": 1.33, "RPBE": 1.4}}, "reaction_energy_eV": {"covered": {"rev-vdW-DF2": -0.73, "r²SCAN+rVV10": -0.82, "optB88-vdW": -0.66, "RPBE": -0.79, "range": "0.16 eV, 21% of their mean size (0.16 eV without RPBE)", "signs": "agree"}, "clean": {"rev-vdW-DF2": -1.08, "r²SCAN+rVV10": -1.23, "optB88-vdW": -1.07, "RPBE": -0.99}}, "rise_of_the_top_from_the_clean_face_eV": {"rev-vdW-DF2": -2.29, "r²SCAN+rVV10": -2.83, "optB88-vdW": -1.95, "RPBE": -1.9, "range": "0.93 eV, 41% of their mean size (0.88 eV without RPBE)", "signs": "agree"}, "rates": {"about": "By transition-state theory, at kT/h over the highest in free energy of the top and the two sides, with no tunnelling, diffusion or count of equivalent paths. Where two fragments meet, a constant is per site, and is to be multiplied by both coverages. The adsorbate's atoms vibrate harmonically on a rigid slab, with imaginary modes and those under 50 cm⁻¹ raised to that, which understates the entropy of what is loosely bound. They leave out the layer's own vibrations and the entropy of its arrangements.", "°C": [200, 300, 400], "forward": {"rev-vdW-DF2_zero_point_change_to_the_top_eV": -0.01, "rev-vdW-DF2_prefactor_over_the_top_at_300_°C_per_s": "2.9e+12", "log10_rate_constant_per_s": {"rev-vdW-DF2": [12.0, 12.1, 12.1], "r²SCAN+rVV10": [12.4, 12.4, 12.4], "optB88-vdW": [11.8, 11.9, 12.0], "RPBE": [12.0, 12.1, 12.1], "range": [0.6, 0.5, 0.4], "range_without_RPBE": [0.6, 0.5, 0.4]}}, "backward": {"rev-vdW-DF2_zero_point_change_to_the_top_eV": -0.04, "rev-vdW-DF2_prefactor_over_the_top_at_300_°C_per_s": "4.7e+12", "log10_rate_constant_per_s": {"rev-vdW-DF2": [4.7, 6.2, 7.2], "r²SCAN+rVV10": [4.2, 5.7, 6.7], "optB88-vdW": [5.3, 6.6, 7.6], "RPBE": [4.1, 5.6, 6.7], "range": [1.2, 1.0, 0.9], "range_without_RPBE": [1.1, 0.9, 0.9]}}, "from_the_gas": {"about": "Of an ideal gas that is trapped at every collision, and then either leaves or takes this step, on 15 sites a nm².", "collisions_per_site_and_s_at_10_Pa": [4800.0, 4400.0, 4000.0], "log10_chance_per_collision": {"rev-vdW-DF2": [0.0, 0.0, 0.0], "r²SCAN+rVV10": [0.0, 0.0, 0.0], "optB88-vdW": [0.0, 0.0, 0.0], "RPBE": [0.0, 0.0, 0.0], "range": [0.0, 0.0, 0.0], "range_without_RPBE": [0.0, 0.0, 0.0]}}}, "in_rev-vdW-DF2": {"apart": {"SiH2I2*": "I to 1 Ni (×2); Si to 3 Ni and 1 Si; H to 1 Ni (×2)", "I*": "I to 3 Ni and 1 Si", "SiH2I*": "Si to 4 Ni and 1 Si; H to 1 Ni (×2); I to 1 Ni"}, "along_the_path": {"before": {"eV_against_the_top_on_the_structures_mesh": -0.05, "parting_Si2–I5_Å": 2.72, "bonded": "I to 1 Ni (×2); Si to 3 Ni and 1 Si; H to 1 Ni (×2)"}, "top": {"eV_against_the_top_on_the_structures_mesh": 0.0, "parting_Si2–I5_Å": 3.11, "bonded": "I to 1 Ni (×2); Si to 3 Ni and 1 Si; H to 1 Ni (×2)"}, "after": {"eV_against_the_top_on_the_structures_mesh": -0.37, "parting_Si2–I5_Å": 4.69, "bonded": "I to 1 Ni (×2); Si to 4 Ni and 1 Si; H to 1 Ni (×2)"}}, "at_the_top": {"bonds_to_the_slab_Å": {"I1–Ni(l)": [2.59], "Si2–Ni(l)": [2.25, 2.25, 2.51], "Si2–Si(s)": [2.76], "H3–Ni(l)": [1.57], "H4–Ni(l)": [1.57], "I5–Ni(l)": [2.52]}, "own_bonds_Å": {"I1–Si2": 2.59, "Si2–H3": 1.71, "Si2–H4": 1.71, "Si2–I5": 3.11}, "bader_charge_e": -0.12, "bader_charges_e": {"I1": -0.33, "Si2": 1.31, "H3": -0.38, "H4": -0.38, "I5": -0.34}, "work_function_eV": {"the_layer_alone": 4.96, "with_it": 5.04}, "wavenumbers_cm-1": "109i 31 43 51 81 111 127 250 315 444 453 850 912 1566 1579", "structure_Å": "I1 0.00 0.00 3.13; Si2 1.92 1.10 1.78; H3 3.03 -0.15 2.13; H4 1.39 2.69 2.13; I5 4.35 2.54 3.05; Ni(l) -0.65 -0.38 0.65; Si(s) 3.24 1.86 -0.52; Ni(l) 1.24 0.71 -0.61; Ni(l) 1.29 2.89 0.57; Ni(l) 3.16 -0.34 0.58; Ni(l) 5.03 2.90 0.65"}}, "notes": ["SiH2I2* is bound differently on the clean face (no bond to the slab), so the two faces' values are of unlike states.", "The two faces' tops are bound in unlike ways, so their difference includes a change of path."], "doubts": ["Some of these results are doubtful; see the notes after them."], "notes_on_the_results": {"doubts": ["In rev-vdW-DF2 1 of 2 starts of SiH2I2* didn't stay as they were. The lowest of those became SiHI2* + H*, 0.40 eV above the given state, which may be short-lived.", "On PET-MAD 13 of 112 starts of SiH2I2* broke up, so it may split as it lands. Its state is only the lowest that stayed whole."]}, "run_times": ["a search for a fragment's layers with the learned potential PET-MAD (135 atoms): 3,081 s on 16 vCPUs (AMD EPYC).", "anneals by molecular dynamics, and relaxations with a learned potential, and not DFT (126 atoms): 50 s on one shared H100.", "relaxations with a learned potential, and not DFT (126 atoms): 1 s on one shared H100.", "rev-vdW-DF2 relaxation of a slab in our DFT code, 3 runs (126 atoms): 175 to 209 s each on 16 vCPUs (AMD EPYC, Intel Xeon).", "rev-vdW-DF2 single point on a slab in our DFT code, with a search for lower electronic states, 3 runs (126 to 131 atoms): 46 to 551 s each on 16 vCPUs (AMD EPYC, Intel Xeon).", "a search for a fragment's poses with the learned potential PET-MAD (131 atoms): 1,625 s on 16 vCPUs (Intel Xeon).", "a search for a step's saddles with the learned potential PET-MAD (131 atoms): 1,561 s on 16 vCPUs (Intel Xeon).", "rev-vdW-DF2 search for a saddle and its ends in our DFT code, with the learned potential PET-MAD choosing the steps (131 atoms): 679 s on 16 vCPUs (AMD EPYC).", "r²SCAN+rVV10 single point on a slab in our DFT code, with a search for lower electronic states, 2 runs (126 to 131 atoms): 280 to 449 s each on 16 vCPUs (AMD EPYC, Intel Xeon).", "optB88-vdW single point on a slab in our DFT code, with a search for lower electronic states, 2 runs (126 to 131 atoms): 78 to 130 s each on 16 vCPUs (AMD EPYC, Intel Xeon).", "RPBE single point on a slab in our DFT code, with a search for lower electronic states, 2 runs (126 to 131 atoms): 69 to 133 s each on 16 vCPUs (AMD EPYC, Intel Xeon).", "r²SCAN+rVV10 single point on a slab in our DFT code, with a search for lower electronic states, 2 runs (126 to 131 atoms): 407 to 503 s each on 32 vCPUs (AMD EPYC).", "rev-vdW-DF2 force constants of an adsorbate by finite differences in our DFT code (131 atoms): 1,379 s on 16 vCPUs (Intel Xeon)."]}